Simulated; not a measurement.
{"formula": "Ba2ZrS4", "space_group": "I4/mmm", "property": "an insulator's quasiparticle gap, as photoemission measures it", "method": {"name": "G₀W₀, starting from the crystal as relaxed in r²SCAN+rVV10", "program": "dft", "settings": {"start": "PBE"}, "as_run": ["G₀W₀ from PBE, by the DFT code, on the structure that r²SCAN+rVV10 relaxed in the DFT code, with the screening's full dependence on frequency and without spin–orbit coupling or phonons."], "by_quantity": ["band gap, least direct gap: G₀W₀ from PBE"], "in_general": "One step of many-body perturbation theory corrects a starting functional's band edges for screened exchange and correlation. Excitons, phonons and spin–orbit coupling, which usually lower absorption edges, are left out. Started from r²SCAN it averaged 0.1 eV above 24 simple solids' measured gaps, and started from HSE06 0.3, scattering by 0.2. From r²SCAN, shallow filled d levels left gaps too narrow, by 1.4 eV in CuCl and 0.5 in ZnO, probably partly because our basis is incomplete. The DFT code calculates the quasiparticle levels. Our own scripts extrapolate them in plane waves and k-points, interpolate the corrections onto the crystal's denser bands, and for heavy atoms may estimate spin–orbit coupling from its effect in r²SCAN.", "caveats": ["One step of GW depends on its start. From PBE it usually leaves gaps too narrow, most with shallow filled d levels, or where it more than doubles PBE's gap."]}, "notes": ["G₀W₀ from PBE, by the DFT code, on the structure that r²SCAN+rVV10 relaxed in the DFT code, with the screening's full dependence on frequency and without spin–orbit coupling or phonons."], "values": {"band_gap_by_G₀W₀_from_PBE_in_eV": 1.65, "least_direct_gap_by_G₀W₀_from_PBE_in_eV": 1.86, "excess_of_the_least_direct_gap_over_the_band_gap_by_G₀W₀_from_PBE_in_eV": 0.21}, "structure": {"cell": {"a": 4.959, "c": 15.761}, "sites": [["Ba", "4e", 0, 0, 0.3582], ["Zr", "2a", 0, 0, 0], ["S", "4c", 0, 0.5, 0], ["S", "4e", 0, 0, 0.1636]], "relaxed_in": "r²SCAN+rVV10", "starting_structure": "a calculated one from the Materials Project"}, "notes_on_the_results": {"notes": ["Band gap by G₀W₀: 1.65 eV, indirect, from the zone-boundary point k = (0.5, 0.5, 0) to Γ. The least direct gap is 1.86 eV, at Γ. Here k is in the reciprocal axes of the conventional cell.", "In PBE, G₀W₀'s two edge states lie 0.60 eV apart. With bare exact exchange in place of PBE's exchange and correlation they would lie 7.9 eV apart, so screening takes back 6.3 eV. The quasiparticles' weights Z are 0.72 at the top and 0.76 at the bottom.", "Convergence: 75 k-points, with the screening and the empty bands cut off at 100 eV, give an unconverged 1.59 eV. Extrapolating the mesh, from 32 and 75 points, changes that by +0.02 eV. Extrapolating the basis, by runs with harder PAW files and cutoffs of up to 260 eV on a coarser mesh, and by a remainder that is fitted to higher cutoffs in small cells, changes it by +0.04 eV. The numerical error is about ±0.06 eV, mostly from the basis.", "Spin–orbit coupling changes r²SCAN's gap by under 0.02 eV."], "on_the_method": {"caveats": ["The numerical error is about ±0.06 eV, mostly from the basis."], "uncertainty_of_the_calculation": {"band gap": "0.06 eV"}}}, "run_times": {"this_calculation": ["G₀W₀@PBE quasiparticle energies with their ground state, 4 runs (7 atoms): from 87 s (16 k-points, 468 bands, 100 eV screening cutoff) to 7.5 min (16 k-points, 961 bands, 165 eV screening cutoff) on 4 vCPUs (Intel Xeon), summing to 14 min.", "G₀W₀@PBE quasiparticle energies with their ground state, 2 runs (7 atoms): 1.7 min (75 k-points, 468 bands, 100 eV screening cutoff) and 8.8 min (16 k-points, 1,873 bands, 260 eV screening cutoff) on 16 vCPUs (AMD EPYC).", "r²SCAN+rVV10 single point with band energies (7 atoms, 147 k-points, bands at 13 k-points): 8 s on 4 vCPUs (Intel Xeon).", "r²SCAN single point, 2 runs (7 atoms): 6 s (75 k-points) and 11 s (243 k-points) on 4 vCPUs (AMD EPYC).", "r²SCAN single point with band energies, 2 runs (7 atoms, 147 k-points): 9 s (bands at 7 k-points) and 12 s (bands at 66 k-points) on 4 vCPUs (AMD EPYC).", "r²SCAN+SOC single point with band energies (7 atoms, 72 k-points, with a search for the band edges over many further k-points): 21 s on 16 vCPUs (Intel Xeon).", "Together these used 3.9 vCPU-hours."]}}